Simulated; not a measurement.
{"formula": "Er(IO3)3", "space_group": "P2_1/c", "property": "relaxed structure and formation energy", "method": {"name": "r²SCAN", "program": "our DFT code", "known_error": "On compounds of trivalent lanthanides with 4f in the core in our tests, it missed measured volumes by 1.5% and five formation enthalpies by 0.1 eV per atom on average. Its competing phases and elements may have used any of our builds. Put on one zero, their energies agreed within 0.13 meV per atom in nine of ten, but about one magnetic run in fifty ended in another state."}, "notes": ["The values with spin–orbit coupling rest on a further run, with no atom moved. All the others leave it out. In our tests on six compounds, our DFT code and VASP differed by 0.01 eV per atom on average in the coupling's effect on the formation energy.", "The hull is built from a list of measured and predicted phases of these elements, in the same method. Most of those were relaxed by a learned potential and then loosely by DFT, which in a few left the potential's cell as it was.", "A label such as I1 counts that element's sites, in the structure's order.", "Our list of phases has no other structure of this formula, so none was compared.", "Er is calculated as trivalent, with its 4f electrons held in the core, so their moment and levels are left out. Its PAW file is pslibrary's, regenerated with an added f projector that was set by agreement with VASP.", "Holding 4f in the core leaves false steps in formation energy from one lanthanide to the next. In our tests against measurement, and relative to La₂O₃, the sesquioxides in plain r²SCAN are bound too weakly by 0.4 eV for each Pr, 0.25 for Nd and 0.1 for Sm, and too strongly by up to 0.1 for Tb to Er and 0.2 for Tm. Gd's and Lu's, with 4f in the valence, are 0.15 and 0.2 too weak on that scale. The steps are smaller in alloys. The energy above the hull mostly cancels these steps. A frozen 4f shell overstates the lanthanides' contraction. In our r²SCAN tests against measured cells, insulators' volumes were typically 2% too large with Pr or Nd and 1 to 2% too small with Dy to Tm, against 0.5% too large with Y, La or Lu.", "The gap in r²SCAN is usually too narrow, but the 4f levels that are left out, above all Pr's and Tb's, can really lie inside a wide gap, and make the real one narrower still.", "Its values with spin–orbit coupling are our DFT code's without it, plus the changes that VASP finds in r²SCAN, since our DFT code can't add it with our PAW files that hold 4f electrons in the core."], "structure": {"cell": {"a": 8.684, "b": 6.087, "c": 16.434, "beta": 114.73}, "sites": [["Er", "4e", 0.1486, 0.2203, 0.1072], ["I", "4e", 0.0757, 0.197, 0.358], ["I", "4e", 0.3523, 0.6511, 0.5198], ["I", "4e", 0.4173, 0.5933, 0.8014], ["O", "4e", 0.061, 0.0421, 0.6852], ["O", "4e", 0.0914, 0.5955, 0.6691], ["O", "4e", 0.1237, 0.144, 0.4738], ["O", "4e", 0.123, 0.6482, 0.4828], ["O", "4e", 0.3439, 0.179, 0.2569], ["O", "4e", 0.3441, 0.5802, 0.8898], ["O", "4e", 0.349, 0.0571, 0.9382], ["O", "4e", 0.3618, 0.0125, 0.637], ["O", "4e", 0.3822, 0.0274, 0.1146]], "relaxed_in": "r²SCAN", "before_relaxation": {"source": "a calculated one from the Materials Project", "space_group": "P2_1/c", "cell": {"a": 8.643, "b": 5.999, "c": 16.342, "beta": 114.62}, "sites": [["Er", "4e", 0.1471, 0.2129, 0.1046], ["I", "4e", 0.0766, 0.1882, 0.357], ["I", "4e", 0.3556, 0.6519, 0.5209], ["I", "4e", 0.4179, 0.5995, 0.8003], ["O", "4e", 0.0574, 0.0567, 0.6862], ["O", "4e", 0.0936, 0.6055, 0.6695], ["O", "4e", 0.1219, 0.1307, 0.4728], ["O", "4e", 0.1255, 0.6303, 0.4863], ["O", "4e", 0.3424, 0.1765, 0.2565], ["O", "4e", 0.3431, 0.5872, 0.8891], ["O", "4e", 0.3528, 0.0653, 0.9406], ["O", "4e", 0.3619, 0.013, 0.637], ["O", "4e", 0.3903, 0.0258, 0.1177]]}}, "values": {"formation_energy_eV_per_atom": -1.069, "energy_above_hull_meV_per_atom": 0, "band_gap_eV": 4.14, "gap_is_direct": false, "least_direct_gap_eV": 4.17, "density_g_per_cm3": 5.82, "volume_Å3_per_atom": 15.17, "magnetic_order_without_4f_moments": "none", "formation_energy_with_spin_orbit_eV_per_atom": -1.057, "band_gap_with_spin_orbit_eV": 4.06, "least_direct_gap_with_spin_orbit_eV": 4.06, "dimensions_of_bonding": 3, "is_polar": false, "nearest_neighbours_Å": {"I–O": 1.8, "Er–O": 2.24}, "neighbours": {"Er": "7 O at 2.24 to 2.36 Å [1 more O at 2.98 Å]", "I1 and I3": "3 O at 1.80 to 1.83 Å [IO₃ trigonal pyramid]", "I2": "4 O (3 at 1.82 to 1.84 and 1 at 2.46 Å) [IO₃ trigonal pyramid]", "O1, O2, O3, O4, O5, O8 and O9": "1 I at 1.80 to 1.83 Å and 1 Er at 2.24 to 2.36 Å", "O6": "1 I at 1.82 Å", "O7": "2 I at 1.84 and 2.46 Å (105° apart)"}, "lowest_mixture_of_other_formulas": [{"formula": "I2O5", "space_group": "P2_1/c", "share_of_atoms": 0.538, "formation_energy_eV_per_atom": -0.221, "structure_is_from": "the Materials Project"}, {"formula": "ErO(IO3)", "space_group": "Pca2_1", "share_of_atoms": 0.462, "formation_energy_eV_per_atom": -1.906, "structure_is_by_analogy": true}], "energy_above_that_mixture_meV_per_atom": -70}, "measured": ["Measured on Er(IO3)3 (phase not stated): density 5.95 g/cm³ (calculated X-ray density).", "Measured on Er(IO3)3 (phase not stated): formation enthalpy -1381 kJ/mol (298.15 K).", "Measured on Er(IO3)3 (phase not stated): formation enthalpy -330 kcal/mol, or -1.1 eV/atom (298 K).", "Measured on Er(IO3)3 (phase not stated): formation enthalpy -330 kcal/mol (298 K)."], "notes_on_the_results": {"notes": ["DFT reaches this structure both by itself and after a learned potential has taken the relaxation's first steps. No distortion of lower symmetry was looked for, except any that an order of spins or orbitals brings, so the crystal may be unstable against one.", "Through its 7 O, Er shares corners with 7 I. Through its 3 O, I1 shares corners with 3 Er. Through its 4 O, I2 shares an edge with 1 I, and corners with 2 Er. Through its 3 O, I3 shares corners with 2 Er.", "The strongest bonds, judged by their lengths, form a three-dimensional network, which would be layers without the I–O bonds of 2.46 Å or more.", "The formation energy is relative to hcp Er (taken without spin, though weak 5d moments would lower that metal by about 20 meV per atom in r²SCAN with 4f frozen), solid I₂ and O₂ molecules.", "The relaxed crystal is itself among the listed phases, one from the Materials Project, and the Materials Project or the COD lists a sample in its space group.", "No moments survive from a start with parallel spins.", "The band gap is indirect, from Γ to the zone-boundary point k = (0.5, 0, 0). The least direct gap lies at Γ. Here k is in the reciprocal axes of the conventional cell.", "In VASP's r²SCAN, the gap with spin–orbit coupling is 4.03 eV, against 4.12 eV without it."]}, "run_times": {"relaxation_and_ground_state": ["The learned potential PET-OMat, first guess at the structure, which DFT may not use (52 atoms): 13 s on 4 vCPUs (AMD EPYC).", "Our DFT code, r²SCAN single point, 3 runs (52 atoms): from 19 s (12 k-points, spin-polarised) to 37 s (48 k-points) on 16 vCPUs (AMD EPYC), summing to 76 s.", "Our DFT code, r²SCAN relaxation, 2 runs (52 atoms): 22 s (8 k-points, 8 steps) and 34 s (12 k-points, 11 steps) on 16 vCPUs (AMD EPYC).", "Our DFT code, r²SCAN single point with band energies, 3 runs (52 atoms, 18 k-points): from 18 s (bands at 11 k-points) to 37 s (bands at 42 k-points) on 16 vCPUs (AMD EPYC), summing to 91 s."]}}